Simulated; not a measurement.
{"film": "MoSi2", "face": "tetragonal MoSi₂(112)", "precursor": "MoH2Cp2", "co_reactants": ["SiH4", "H2"], "abbreviations": {"CpH": "cyclopentadiene, C5H6", "Cp": "cyclopentadienyl, C5H5"}, "about": "A calculated cycle of thermal atomic layer deposition (ALD), in growth on one face of the film itself, so it says nothing of nucleation on another material. Its values are calculated, and use a measurement only where they say so. The precursor and the process may never have been tried, and volatility wasn't calculated. * marks an adsorbed species, (g) a gas and (s) a solid. Formulas show which atoms are joined, and no multiple bonds.", "caveat": "In rev-vdW-DF2's tests of this slab with Cl, CO and an adatom, a finer k-mesh than the energies' moved an energy of adsorption by up to 0.02 eV (1.8%), a wider cell (where the site was the same) by 0.03 eV (2.3%), and more held layers by 0.09 eV (7.4%), where the percentages are of those energies' mean size. Its outer atoms shift off their symmetric places, in patterns that lie within 0.02 eV a cell of one another. The film is taken to be this form of the crystal, though it may grow in another, or be amorphous.", "series": ["Thermal ALD on tetragonal MoSi₂(112) with SiH4 and then H2, in which the metal's precursor changes", "Thermal ALD on tetragonal MoSi₂(112) from MoH2Cp2, in which the co-reactant changes", "Thermal ALD from MoH2Cp2 and SiH4 and then H2, in which the film or its face changes"], "conditions": "MoH2Cp2 at 10 Pa for 2 s, then SiH4 at 100 Pa for 10 s, then H2 at 100 Pa for 10 s, each followed by 5 s in vacuum.", "method": {"slab": "The slab was cut from the crystal at rev-vdW-DF2's lattice (a = 3.215, c = 7.867 Å), and is 8.3 Å thick, with its lowest 57% of atoms held and Si outermost. In rev-vdW-DF2 it had the lowest surface energy of 19 endings of 9 low-index faces that aren't polar, each in its smallest cell, at chemical potentials midway between those of the film's equilibria with its two neighbouring solids.", "dft": "Plane-wave PAW DFT in our DFT code. Each adsorbed fragment and each step was calculated alone on a slab about 11 to 14 Å wide. Learned potentials proposed poses and paths, and rev-vdW-DF2 gave the structures and the adsorbates' harmonic vibrations. r²SCAN+rVV10, optB88-vdW and RPBE are single points on those. optB88-vdW is close kin to rev-vdW-DF2, so their agreement shows little. RPBE has no dispersion, and can leave a molecule unbound on those structures, which acts as a false barrier to its landing, so its kinetics means little for bulky precursors.", "network": "The steps were listed by rule: the loss of each ligand, the scissions of small fragments, chosen transfers of H and of ligands, and the ways to volatile products. A step outside that list may be faster. A metal complex or silane that any of our cycles doses is taken only in the pose in which it lands, even where a step makes it on the face. Some have a form that is lower by 0.2 to about 2 eV, so such a step can be far too slow. A larger ligand breaks down only by the one or two routes that a rough search with the learned potential PET-MAD found easiest, and takes H in one order. That choice matters: for one Ru precursor, adding other cycles' carbon fragments cut the growth 7 to 600 times, and the precursor's own deposition thousands of times.", "rates": "Harmonic transition-state theory, on the adsorbates' own modes less a saddle's lowest, with those under 50 cm⁻¹ raised to that, and ideal gases with their full entropy. There's no tunnelling, and equivalent paths count once. Diffusion and a molecule's landing in its adsorbed state are assumed to have no barrier. An atom joins or leaves a solid, with no barrier, as a bare adatom. On a flat face a lone one usually lies well above the solid, so the last ligand may leave more easily at a real step or island. A metal atom can also do so with one of the face's O, as at a kink, and in a further run with one halogen. Either can give etching, which may or may not be real. Where DFT's layers of a compound film's own elements, or of Al or Zn, gather into islands, atoms also pass straight between those and the solids, which can speed etching as well as growth, though a step's values are a lone adatom's. Other atoms first have to leave theirs.", "simulation": "Our own mean-field rate equations, with 15 sites a nm² and nothing fitted to measurements, ran from the clean face for up to 100 cycles. Residues can go on building up for thousands, so even a growth that isn't marked as still changing may later fall, or stop. By-products never return, one with a metal, Si or B but no C or H leaves no faster than its vapour pressure in that functional allows (where it isn't also a reactant, and the calculated solids and 100 Pa of O2 can make it up; RPBE's is often many powers of ten above the others', and can give false etching), and the face keeps its structure. In a cycle, residues stay on top and block the face, and a solid that their chemical potentials favour is only noted. The precursor was also run by itself, on the steps that all its cycles on this face share, and once more with its metal's carbides, nitrides, oxides and phosphides free to grow and one atomic layer of the film within reach. Any carbon of its own can also become graphite, with no barrier, in a third such run, and in no other. In those three its own O, and its N except on a nitride, are crowded as its other fragments are. No other solid has a surface of its own, so the model can miss the growth of an oxide that ends a real window. The cycles ended sooner only where they repeated exactly, or were very slow to integrate. Any others are marked as still changing if their deposit varied by over 5% plus 0.005 atoms a nm² in the last 30, unless they swing. A swing's mean can depend on the time steps. The metal and each calculated compound of the film's two elements can grow, with no barrier to nucleation or to mixing, though a bare metal atom reaches a compound only through its pure solid, and one atomic layer of the earlier film can react in each cycle, or in the whole of a reactant's run by itself. Many windows rest on that depth. Si or B that nothing takes up stays adsorbed, so its dose limits itself by assumption. Bare foreign adatoms that are under 1e-20 a site name no solid, unless the face also holds islands of them, or bare carbon chains.", "crowding": "A fragment's binding weakens as in DFT's layers of it, or of one with the same two or more atoms other than H, and steeply beyond the densest, which a small cell can make too sharp for a large ligand. Any other, and NH3, is raised by the layer's spreading pressure times its van der Waals footprint, and if it's volatile by at most its binding. Any attraction in DFT's layers is left out, unless single atoms gather into islands. A gas with a calculated vapour pressure counts as volatile above 1e-4 Pa, a sharp switch that can itself start or stop the growth. Only this cycle's own layers lend their curves, so another cycle on this face may crowd the same fragment differently. A molecule that may lie on top of the layer takes almost no room, so one that evaporates slowly can pile up past a layer. A metal complex's saddle is raised as its reactants are, and any other by the mean of its two sides. There are no hydrogen bonds between unlike species, so NH3 and H2O are hindered too much. In 5678 of our rev-vdW-DF2 calculations of a fragment or a saddle in a layer of another, made after this rule was chosen, the mean rise was 0.52 eV, and 0.80 eV by this rule, whose mean error was 0.50 eV (77% of the rises' mean size). 40% of those layers were of O, CO, Cl or F, and 75% on pure metals. A full layer can jam, since a step's products need their whole size in it, which can give a false lack of growth. Growth can be very sensitive to those sizes: making one residue 7% smaller cut one cycle's a hundredfold, and giving fragments that differ only in H their own sizes, in place of one, moved some onsets by over 200 K, in several functionals alike. The model also assumes that H crowds only H, that bare metal atoms crowd only each other, that a co-reactant's own O, N, halogen, Si, B, Al or Zn species crowd only each other (but for O beside a halide or oxide precursor), and that all the rest crowd each other. In DFT's layers those groups do crowd each other. The assumption stands in for a real layer's defects and for reactions on top of it, so the groups' amounts can add up to more than a real face holds. One further run has a single group. Where a layer was calculated in two cells, and its lone fragment binds more strongly in the wider one than in the narrower, that gain is left out, as is any smaller repulsion."}, "checks_against_measurements": ["This model missed our pass mark against published processes (70% of each outcome right, and temperatures within 50 K, better than guessing their median and 75% in order). So did an earlier version, whose cases guided its changes. It ran at its own doses, on flat faces, and is fitted to no case, but wasn't built blind to any. Growth counted, self-limited or not, at any temperature that the paper tried, unless one foreign solid stayed favoured. The figures are rev-vdW-DF2's. Its new cases are too few for a pass. Of 6 processes that grew the metal, it grew it in 3, but all of those are just old cases with one more dose. In 6 that grew an oxide or a nitride, it grew no metal, but nothing else either. For 7 precursors, its temperatures of decomposition were a mean 219 K from the published ones (42% of the absolute temperature; +162 K with its sign), or 120 K (23%; +40 K) if their carbon can become graphite, against 85 K for guessing their median. Many of the published ones are only upper bounds, and one is disputed. On the old cases, which are no test of the changes, it grew the metal in 19 of the 24 that did (RPBE in 4, and rev-vdW-DF2 in 2 if every adsorbate crowds every other), and wrongly in 3 of the 11 that didn't. It was off by 78 K (16%; +58 K) in 18 lowest reported temperatures of growth, against 47 K for guessing, and by 267 K (50%; +255 K) in 8 of decomposition, or 126 K (24%; +37 K) with graphite, against 86 K. Temperatures outside 50 to 650 °C count as those ends, and without graphite 9 of the 15 precursors didn't decompose below 650 °C. Most of the processes that grew the metal burn the ligands of Ru, Rh or Ir, and none confirms the model's growth from a chloride, or of a silicide or an aluminide.", "Against the tabulated enthalpies of 26 whole reactions of 12 precursors (halides, carbonyls and RuO₄), for each molecule of precursor, the mean absolute error was 1.57 eV (47% of the mean size) in rev-vdW-DF2, 1.59 (47%) in r²SCAN+rVV10, 1.94 (57%) in optB88-vdW and 1.76 (52%) in RPBE. Every one was too far uphill in every method, so the methods' spread doesn't show this error. VASP repeated three of them in all but RPBE, and was a further 0.05 to 0.36 eV uphill (2% to 13% of the error). In rev-vdW-DF2, 93 differences between them of over 0.3 eV (5.1 on average) were 15% off, and 95% had the right sign. So rev-vdW-DF2 missed our pass mark (0.5 eV and 15%). For 3 that burn two precursors' ligands, the mean absolute error was 5.53 eV (8.9% of the mean size) in rev-vdW-DF2, 4.46 (7.1%) in r²SCAN+rVV10, 5.67 (9.1%) in optB88-vdW and 4.88 (7.8%) in RPBE. So rev-vdW-DF2 missed our pass mark (the same).", "Against 15 barriers of small molecules on Ru, Rh, Ir and NiAl, derived from measurements (three are those of functionals that match molecular beams, one of them RPBE), the mean absolute error was 0.41 eV (46% of the mean size) in rev-vdW-DF2, 0.50 (55%) in r²SCAN+rVV10, 0.35 (39%) in optB88-vdW and 0.16 (18%) in RPBE. On average rev-vdW-DF2 put the 7 from the gas 0.56 eV (77%) too low, the 5 splittings on the surface 0.29 eV (31%) too low and the 3 recombinations 0.28 eV (22%) too high. In rev-vdW-DF2, 29 differences between them of over 0.2 eV (0.87 on average) were 58% off, and 86% had the right sign. So rev-vdW-DF2 missed our pass mark (0.2 eV and 25%, with differences under 50% off and 85% right in sign). RPBE met it. Trends between faces are barely tested. No measured case had a halogen, a precursor or a large ligand, or was on Mo or a silicide.", "Against 9 binding energies of H, O and small molecules on Ru, Rh and Ir, derived from measurements, the mean absolute error was 0.33 eV (29% of the mean size) in rev-vdW-DF2, 0.49 (43%) in r²SCAN+rVV10, 0.33 (29%) in optB88-vdW and 0.29 (25%) in RPBE. In rev-vdW-DF2, all of them were too strong. RPBE's error is mostly that of NH₃ and two alkanes, which it binds too weakly or not at all. In rev-vdW-DF2, 7 differences between them of over 0.2 eV (0.61 on average) were 25% off, and 100% had the right sign. So rev-vdW-DF2 missed our pass mark (0.2 eV and 25%, with differences under 50% off and 85% right in sign). Trends between faces are barely tested. No measured case had a halogen, a precursor or a large ligand, or was on Mo or a compound."], "this_network": {"fragments": 56, "steps": {"with a saddle": 74, "with no saddle on their lowest proposed path": 3, "with an estimated top": 3}, "layers": 12}, "how_steps_are_given": "Each functional's list is the reaction energy and the barrier (electronic, in eV), and log10 of the rate constant per second at 200, 300 and 400 °C. All are for the bare face, and count from reactants that lie apart, so crowding changes them. A rate is the constant times each reactant's coverage, and a landing's is for one site at its dose's pressure. The bonds and the prefactor are rev-vdW-DF2's, and the prefactor goes with the electronic barrier at 300 °C. The lists of fastest steps rank only scissions, chosen transfers and desorption, and not additions or most other reverse steps, which may be faster.", "cycle": {"simulation": "rev-vdW-DF2's at 625 °C", "outcome": "self-limited growth, with solid SiC favoured", "its last cycle's balance for each Mo atom, to two figures, without traces but with side reactions, which an endless supply of gas can make huge": "MoH2Cp2(g) + 2 SiH4(g) → MoSi2(s) + 0.96 CpH(g) + 2.6 C2H2(g) + 4.5 H2(g)", "route": "One closed route along that cycle's net flows, for one unit of MoSi2. Others run beside it, so its net reaction needn't be the balance. On balance this route takes up no H2.", "net": {"reaction": "MoH2Cp2(g) + 2 SiH4(g) → MoSi2(s) + 2 CpH(g) + 4 H2(g)", "electronic energy, and free energy at 200, 300 and 400 °C with each gas at 1 bar, in eV": {"rev-vdW-DF2": [-1.6, -3.39, -3.75, -4.12], "r²SCAN+rVV10": [-1.49, -3.28, -3.64, -4.01], "optB88-vdW": [-1.21, -2.99, -3.36, -3.72], "RPBE": [-1.52, -3.3, -3.67, -4.03]}, "agreement": "The functionals agree on the sign at 300 °C, where they differ by up to 0.39 eV, or 11% of its mean size.", "by_other_methods": {"about": "Enthalpy at 298 K, partly from measurement. The gases and the solid's free atoms are in each method, in Gaussians, with rev-vdW-DF2's vibrations. The atoms condense by their elements' measured enthalpies of sublimation (CRC Handbook, 2000), and a compound forms from its elements in rev-vdW-DF2. It has no spin–orbit coupling, whose lowering of a heavy atom would put deposition further downhill. No rate or simulation uses it. Against the tabulated enthalpies of 12 reductions of gaseous halides and oxides by H₂, the mean absolute error was 0.46 eV (20% of the mean size) in ωB97M-V, 0.55 (23%) in ωB97M(2) and 0.35 (15%) in CCSD(T). So ωB97M-V missed our pass mark (0.5 eV and 15%). On the 26 reactions by which the slabs' methods were checked, the mean absolute error was 0.72 eV (21% of the mean size) in ωB97M-V, 0.85 (25%) in ωB97M(2) and 0.32 (9.4%) in CCSD(T). On the 3 that burn ligands, the mean absolute error was 1.68 eV (2.7% of the mean size) in ωB97M-V, 1.68 (2.7%) in ωB97M(2) and 0.32 (2.1%) in CCSD(T) (on the 1 that gave a value). No scored case had Rh or Ir.", "enthalpy_at_25_°C_eV": {"CCSD(T)": -2.05, "ωB97M-V": -2.1, "ωB97M(2)": -1.51}}}, "doses": [{"dose": "MoH2Cp2", "sum": "MoH2Cp2(g) → Mo(cyclo[CCHCHCHCH])* + CpH(g) + H2(g)", "steps": [{"step": "MoH2Cp2(g) → MoH2Cp2*", "rev-vdW-DF2": [-1.34, 0.0, 3.7, 3.7, 3.7], "r²SCAN+rVV10": [-1.46, 0.0, 3.7, 3.7, 3.7], "optB88-vdW": [-1.41, 0.0, 3.7, 3.7, 3.7], "RPBE": [-0.1, 0.0, -0.4, -0.4, -0.3]}, {"step": "MoH2Cp2* → MoHCp2* + H*", "rev-vdW-DF2": [-0.91, 0.37, 9.5, 10.1, 10.6], "r²SCAN+rVV10": [-1.05, 0.4, 9.2, 9.9, 10.3], "optB88-vdW": [-0.89, 0.42, 9.0, 9.7, 10.2], "RPBE": [-0.46, 0.55, 7.6, 8.5, 9.2], "bonds_at_the_saddle": "Mo–H 2.12 Å", "log10_prefactor": 13.4}, {"step": "MoHCp2* → MoCp2* + H*", "rev-vdW-DF2": [-0.37, 0.35, 10.4, 11.0, 11.5], "r²SCAN+rVV10": [-0.46, 0.35, 10.4, 11.0, 11.4], "optB88-vdW": [-0.42, 0.36, 10.3, 11.0, 11.4], "RPBE": [-0.48, 0.31, 10.8, 11.4, 11.8], "bonds_at_the_saddle": "Mo–H 2.54 Å", "log10_prefactor": 14.1}, {"step": "MoCp2* → Mo(Cp)* + (Cp)*", "rev-vdW-DF2": [-1.89, 0.35, 9.7, 10.3, 10.8], "r²SCAN+rVV10": [-1.99, 0.41, 9.1, 9.8, 10.3], "optB88-vdW": [-1.82, 0.35, 9.7, 10.4, 10.8], "RPBE": [-2.09, 0.25, 10.8, 11.2, 11.5], "bonds_at_the_saddle": "Mo–C 2.69 Å", "log10_prefactor": 13.4}, {"step": "Mo(Cp)* → Mo(cyclo[CCHCHCHCH])* + H*", "rev-vdW-DF2": [0.13, 2.1, -8.1, -4.4, -1.9], "r²SCAN+rVV10": [0.09, 2.23, -9.4, -5.6, -2.8], "optB88-vdW": [0.12, 2.16, -8.7, -5.0, -2.3], "RPBE": [0.18, 2.22, -9.4, -5.5, -2.8], "bonds_at_the_saddle": "C–H 1.75 Å", "log10_prefactor": 14.0}, {"step": "(Cp)* + H* → CpH*", "rev-vdW-DF2": [-0.27, 0.92, 4.2, 5.9, 7.1], "r²SCAN+rVV10": [-0.23, 1.03, 3.1, 5.0, 6.3], "optB88-vdW": [-0.24, 0.97, 3.8, 5.5, 6.7], "RPBE": [-0.26, 0.83, 5.2, 6.7, 7.8], "bonds_at_the_saddle": "C–H 1.63 Å", "log10_prefactor": 14.0}, {"step": "CpH* → CpH(g)", "rev-vdW-DF2": [1.83, 1.83, -0.4, 2.9, 5.1], "r²SCAN+rVV10": [1.97, 1.97, -1.8, 1.7, 4.1], "optB88-vdW": [1.85, 1.85, -0.6, 2.7, 5.0], "RPBE": [0.84, 0.84, 10.2, 11.6, 12.5], "log10_prefactor": 19.0}, {"step": "2 H* → H2*", "rev-vdW-DF2": [0.98, 1.68, -3.9, -0.9, 1.2], "r²SCAN+rVV10": [1.19, 1.86, -5.8, -2.5, -0.1], "optB88-vdW": [1.0, 1.76, -4.7, -1.6, 0.6], "RPBE": [0.97, 1.75, -4.6, -1.5, 0.7], "bonds_at_the_saddle": "H–H 0.95 Å", "log10_prefactor": 13.8}, {"step": "H2* → H2(g)", "rev-vdW-DF2": [0.06, 0.06, 11.5, 11.4, 11.4], "r²SCAN+rVV10": [0.06, 0.06, 11.5, 11.5, 11.4], "optB88-vdW": [0.08, 0.08, 11.3, 11.3, 11.2], "RPBE": [-0.02, 0.0, 12.3, 12.1, 12.0], "log10_prefactor": 12.0}]}, {"dose": "SiH4", "sum": "2 SiH4(g) → 4 H2(g) + 2 Si*", "steps": [{"step": "SiH4(g) → SiH4*", "times": "2", "rev-vdW-DF2": [-0.23, 0.0, 5.2, 5.1, 5.1], "r²SCAN+rVV10": [-0.22, 0.0, 5.2, 5.1, 5.1], "optB88-vdW": [-0.28, 0.0, 5.2, 5.1, 5.1], "RPBE": [0.1, 0.1, 3.1, 3.6, 3.9]}, {"step": "SiH4* → SiH3* + H*", "times": "2", "rev-vdW-DF2": [-1.08, 0.46, 6.4, 7.2, 7.7], "r²SCAN+rVV10": [-1.25, 0.39, 7.2, 7.8, 8.3], "optB88-vdW": [-1.06, 0.55, 5.5, 6.4, 7.0], "RPBE": [-1.09, 0.6, 5.0, 6.0, 6.7], "bonds_at_the_saddle": "Si–H 1.83 Å", "log10_prefactor": 11.2}, {"step": "SiH3* → SiH2* + H*", "times": "2", "rev-vdW-DF2": [-0.35, 0.28, 8.9, 9.3, 9.6], "r²SCAN+rVV10": [-0.47, 0.24, 9.2, 9.6, 9.9], "optB88-vdW": [-0.28, 0.4, 7.5, 8.2, 8.7], "RPBE": [-0.2, 0.49, 6.6, 7.4, 8.0], "bonds_at_the_saddle": "Si–H 1.99 Å", "log10_prefactor": 11.7}, {"step": "SiH2* → SiH* + H*", "times": "2", "rev-vdW-DF2": [-0.22, 0.57, 6.9, 7.9, 8.6], "r²SCAN+rVV10": [-0.29, 0.65, 6.1, 7.3, 8.1], "optB88-vdW": [-0.13, 0.63, 6.4, 7.4, 8.2], "RPBE": [-0.25, 0.64, 6.2, 7.3, 8.1], "bonds_at_the_saddle": "Si–H 2.00 Å", "log10_prefactor": 13.0}, {"step": "SiH* → Si* + H*", "times": "2", "rev-vdW-DF2": [-0.4, 0.44, 8.8, 9.6, 10.1], "r²SCAN+rVV10": [-0.34, 0.53, 7.9, 8.8, 9.5], "optB88-vdW": [-0.42, 0.46, 8.6, 9.4, 10.0], "RPBE": [-0.44, 0.44, 8.8, 9.6, 10.1], "bonds_at_the_saddle": "Si–H 1.57 Å", "log10_prefactor": 13.4}, {"step": "2 H* → H2*", "times": "4", "values": "as above"}, {"step": "H2* → H2(g)", "times": "4", "values": "as above"}]}, {"dose": "H2", "sum": "Mo(cyclo[CCHCHCHCH])* + H2(g) + 2 Si* → MoSi2(s) + CpH(g)", "steps": [{"step": "Mo(cyclo[CCHCHCHCH])* → Mo* + cyclo[CCHCHCHCH]*", "rev-vdW-DF2": [2.08, 3.1, -18.3, -12.6, -8.6], "r²SCAN+rVV10": [2.21, 3.34, -20.9, -14.7, -10.4], "optB88-vdW": [2.04, 2.93, -16.5, -11.1, -7.3], "RPBE": [2.17, 2.85, -15.6, -10.4, -6.7], "bonds_at_the_saddle": "Mo–C 3.40 Å", "log10_prefactor": 14.7}, {"step": "H2(g) → H2*", "rev-vdW-DF2": [-0.06, 0.0, 5.8, 5.7, 5.7], "r²SCAN+rVV10": [-0.06, 0.0, 5.8, 5.7, 5.7], "optB88-vdW": [-0.08, 0.0, 5.8, 5.7, 5.7], "RPBE": [0.02, 0.02, 5.8, 5.7, 5.7]}, {"step": "H2* → 2 H*", "rev-vdW-DF2": [-0.98, 0.7, 3.0, 4.2, 4.9], "r²SCAN+rVV10": [-1.19, 0.66, 3.4, 4.5, 5.2], "optB88-vdW": [-1.0, 0.76, 2.4, 3.6, 4.5], "RPBE": [-0.97, 0.78, 2.2, 3.4, 4.3], "bonds_at_the_saddle": "H–H 0.95 Å", "log10_prefactor": 10.3}, {"step": "cyclo[CCHCHCHCH]* + H* → (Cp)*", "rev-vdW-DF2": [0.09, 1.58, -2.7, 0.1, 2.1], "r²SCAN+rVV10": [0.15, 1.73, -4.3, -1.2, 1.0], "optB88-vdW": [0.03, 1.55, -2.4, 0.4, 2.3], "RPBE": [-0.04, 1.39, -0.7, 1.8, 3.6], "bonds_at_the_saddle": "C–H 1.54 Å", "log10_prefactor": 14.0}, {"step": "(Cp)* + H* → CpH*", "values": "as above"}, {"step": "CpH* → CpH(g)", "values": "as above"}, {"step": "Mo* → Mo(s)", "reaction_energy_eV": {"rev-vdW-DF2": -0.7, "r²SCAN+rVV10": -0.64, "optB88-vdW": -0.71, "RPBE": -0.48}}, {"step": "1/2 Mo(s) + Si* → 1/2 MoSi2(s)", "times": "2", "reaction_energy_eV": {"rev-vdW-DF2": -0.72, "r²SCAN+rVV10": -0.85, "optB88-vdW": -0.66, "RPBE": -0.72}}]}]}, "competing_reactions": {"fastest_steps_of_each_reactant_and_ligand": {"MoH2Cp2*": [{"step": "MoH2Cp2* → MoHCp2* + H*", "values": "as above"}, {"step": "MoH2Cp2* → MoH2Cp2(g)", "rev-vdW-DF2": [1.34, 1.34, 3.9, 6.2, 7.8], "r²SCAN+rVV10": [1.46, 1.46, 2.6, 5.2, 6.9], "optB88-vdW": [1.41, 1.41, 3.2, 5.6, 7.3], "RPBE": [0.1, 0.1, 13.0, 13.1, 13.1], "log10_prefactor": 18.0}, {"step": "MoH2Cp2* + H* → MoHCp2* + H2*", "rev-vdW-DF2": [0.07, 0.94, 3.1, 4.8, 5.9], "r²SCAN+rVV10": [0.14, 1.11, 1.4, 3.3, 4.7], "optB88-vdW": [0.11, 0.96, 2.9, 4.6, 5.8], "RPBE": [0.51, 1.01, 2.4, 4.2, 5.4], "bonds_at_the_saddle": "Mo–H 2.13 Å, H–H 0.92 Å", "log10_prefactor": 13.1}], "SiH4*": [{"step": "SiH4* → SiH4(g)", "rev-vdW-DF2": [0.23, 0.23, 11.5, 11.7, 11.8], "r²SCAN+rVV10": [0.22, 0.22, 11.5, 11.8, 11.9], "optB88-vdW": [0.28, 0.28, 11.0, 11.3, 11.5], "RPBE": [-0.1, 0.0, 13.0, 13.1, 13.1], "log10_prefactor": 13.7}, {"step": "SiH4* → SiH3* + H*", "values": "as above"}], "H2*": [{"step": "H2* → H2(g)", "values": "as above"}, {"step": "H2* → 2 H*", "values": "as above"}], "(Cp)*": [{"step": "(Cp)* → cyclo[CCHCHCHCH]* + H*", "rev-vdW-DF2": [-0.09, 1.48, -0.1, 2.4, 4.2], "r²SCAN+rVV10": [-0.15, 1.57, -1.1, 1.6, 3.5], "optB88-vdW": [-0.03, 1.52, -0.5, 2.1, 3.9], "RPBE": [0.04, 1.42, 0.5, 2.9, 4.6], "bonds_at_the_saddle": "C–H 1.54 Å", "log10_prefactor": 15.5}]}, "the_precursor_alone": {"about": "One dose and purge of the precursor on the clean face at 400 °C, in rev-vdW-DF2's simulation.", "gases_given_off_less_taken_up_per_nm2": {"MoH2Cp2(g)": -3.2, "CpH(g)": 3.2, "H2(g)": 1.7}, "left_on_each_nm2": {"Mo(Cp)*": 2.9, "Mo(cyclo[CCHCHCHCH])*": 0.28, "H*": 0.14}, "one_of_its_routes": "MoH2Cp2(g) → Mo(Cp)* + CpH(g) + 1/2 H2(g)", "steps": [{"step": "MoH2Cp2(g) → MoH2Cp2*", "values": "as above"}, {"step": "MoH2Cp2* → MoHCp2* + H*", "values": "as above"}, {"step": "MoHCp2* → MoCp2* + H*", "values": "as above"}, {"step": "MoCp2* → Mo(Cp)* + (Cp)*", "values": "as above"}, {"step": "(Cp)* + H* → CpH*", "values": "as above"}, {"step": "CpH* → CpH(g)", "values": "as above"}, {"step": "2 H* → H2*", "times": "1/2", "values": "as above"}, {"step": "H2* → H2(g)", "times": "1/2", "values": "as above"}]}, "by_thermodynamics": {"about": "Each reactant's most favourable overall reaction by itself or with the film, whatever its rate, among the calculated solids and this network's gases, by rev-vdW-DF2's free energy at 300 °C.", "MoH2Cp2": {"reaction": "2 MoSi2(s) + MoH2Cp2(g) → 3 MoC(s) + 4 SiC(s) + 3 CH4(g)", "electronic energy, and free energy at 200, 300 and 400 °C with each gas at 1 bar, in eV": {"rev-vdW-DF2": [-5.44, -6.57, -6.76, -6.95], "r²SCAN+rVV10": [-5.77, -6.89, -7.08, -7.28], "optB88-vdW": [-6.06, -7.18, -7.37, -7.57], "RPBE": [-3.39, -4.51, -4.71, -4.9]}, "agreement": "The functionals agree on the sign at 300 °C, where they differ by up to 2.66 eV, or 41% of its mean size."}, "SiH4": {"reaction": "SiH4(g) → Si(s) + 2 H2(g)", "electronic energy, and free energy at 200, 300 and 400 °C with each gas at 1 bar, in eV": {"rev-vdW-DF2": [-0.24, -0.74, -0.84, -0.94], "r²SCAN+rVV10": [-0.18, -0.69, -0.78, -0.88], "optB88-vdW": [-0.2, -0.7, -0.8, -0.9], "RPBE": [0.0, -0.51, -0.6, -0.7]}, "agreement": "The functionals agree on the sign at 300 °C, where they differ by up to 0.24 eV, or 32% of its mean size."}, "H2": "none"}, "decomposition_in_the_gas": {"method": "Single points in Gaussian bases in our DFT code, on PBE0-D3(BJ) structures, for the single steps that a search with the learned potential OrbMol-v2 found likeliest. Saddles have transition-state theory's rates, and bonds that break without one a ceiling, from rejoining at every collision. The rates are for 10 Pa of the vapour in 100 Pa of N2, and are forward ones alone, so less is lost where the products rejoin. Surfaces, chains and routes of several steps aren't counted, and can be far faster. Against 5 measured rates of silanes' and aluminium alkyls' eliminations at high pressure, the rates were off by a mean factor of 18.1 in ωB97M-V, 19.8 in PBE0-D3(BJ) and 86.0 in r²SCAN-D4. As free-energy barriers, in ωB97M-V, 8 differences between them of over 0.2 eV (0.68 on average) were 29% off, and 100% had the right sign. So ωB97M-V missed our pass mark (tenfold, with differences under 50% off and 85% right in sign). No transition metal's rate was checked, nor the slowing at low pressure. These rates aren't in the simulation.", "MoH2Cp2": {"fastest_at_400_°C": "MoH2Cp2 → MoCp2 + H2", "doubts": ["Some of these results are doubtful; see the notes after them."], "log10 of a ceiling on the calculated channels' forward rate per second at 200, 300 and 400 °C": {"ωB97M-V": [-1.3, 1.6, 3.7], "PBE0-D3(BJ)": [-1.9, 1.2, 3.3], "r²SCAN-D4": [-2.4, 0.8, 3.0], "ωB97M(2)": [-4.0, -0.6, 1.8]}, "notes_on_the_results": {"doubts": ["The fastest channel, MoH2Cp2 → MoCp2 + H2, needs a change of spin, so its real rate may be lower by many powers of ten.", "CCSD(T)'s barrier of MoH2Cp2 → MoCp2 + H2 isn't given, as its restricted orbitals can't hold opposed spins."]}}, "SiH4": {"fastest_at_400_°C": "SiH4 → SiH2 + H2", "doubts": ["This molecule is one of the check's. At 837 °C and high pressure, ωB97M-V's rate for single molecules is 7.4 times too slow."], "log10 of the calculated channels' forward rate per second at 200, 300 and 400 °C": {"ωB97M-V": [-13.9, -9.4, -6.3], "PBE0-D3(BJ)": [-14.8, -10.2, -6.9], "r²SCAN-D4": [-15.2, -10.5, -7.2], "ωB97M(2)": [-14.9, -10.2, -7.0], "CCSD(T)": [-14.4, -9.8, -6.7]}}, "H2": {"fastest_at_400_°C": "H2 → 2 H", "log10 of a ceiling on the calculated channels' forward rate per second at 200, 300 and 400 °C": {"ωB97M-V": [-39.8, -31.6, -25.8], "PBE0-D3(BJ)": [-38.0, -30.1, -24.5], "r²SCAN-D4": [-39.4, -31.3, -25.6], "ωB97M(2)": [-39.8, -31.6, -25.8], "CCSD(T)": [-40.2, -31.9, -26.1]}}}}, "simulated_growth": {"about": "Simulated every 25 °C. Growth is the metal's atoms a nm² in the last cycle, and counts from 0.15. It's unlimited, as in chemical vapour deposition, if it's over 30 or if a dose of the precursor by itself still deposits over a quarter as much after 200 to 1,900 s of it, on the shared steps, which lack any traps or routes that this cycle's add. That deposit may then still be changing, by tenfold or more. What one reactant deposits otherwise is named at about that share, and etching is a net loss of the metal. Such rates assume an endless supply of gas. Self-limited growth needn't be saturated, since the cycle may clear the residues that stop a reactant by itself. A window is where growth is self-limited, the metal's share of the deposit is within 9 at.% of the film's, the precursor doesn't go on depositing with its residues, and no foreign solid is named. One is named only if it's favoured at the end of every dose (in unlimited growth, of the precursor's), among the elements and the incomplete set of compounds, nearly all binary, that were calculated. The face also has to hold over one atom a nm² of each of its foreign elements, even if only in whole ligands, so a solid may be favoured within a window too. Of several, the one that gains most for each of its atoms is named, though another may be more stable. All four functionals put every checked deposition from a halide, a carbonyl or RuO4 too far uphill, by about half of its enthalpy's mean size, so a lack of growth, or etching, may be false even where they agree.", "doubt": "Any metal from the precursor by itself grows at this compound face's rates, though it would soon cover the face, so such growth may be false. The precursor's carbon has no sink in the model's main runs, so any that stays shuts the face, and limits the growth by assumption. A lack of deposition by the precursor alone, or a window's upper end, is therefore no sign that it's stable. In the other limit, if its carbon can also become graphite with no barrier, which may be too easy, the precursor alone still stops up to 650 °C in rev-vdW-DF2. Other residues, or fragments that don't reach bare C, can still shut the face, so that is no sign of stability either. Near or below the simulated amounts of Si*, DFT's layers rebuild the face or react, so their saturation is unsure, and a real face may go on reacting.", "rev-vdW-DF2": {"outcomes": {"50 to 225 °C": "no growth of MoSi2", "250 to 600 °C": "no growth of MoSi2, with solid SiC favoured", "625 to 650 °C": "self-limited growth, with solid SiC favoured"}, "°C": [100, 150, 200, 250, 300, 350, 400], "Mo in a cycle": [0, 0, 0, 0, 0, 0, 0], "Si in a cycle": [0, 0, 0, 0, 0, 0, 0], "Mo from the precursor alone, with no sink for its carbon": [0, 0, 0, 0, 0, 0, 0], "Mo from the precursor alone, if its residues can form solids, and its carbon graphite, with no barrier": [0, 0, 0, 0, 0, 0, 0], "C left in broken ligands by its first dose": [8.3, 2.8, 0.47, 0.051, 0.022, 0.15, 1.5], "at_400_°C_where_the_cycles_give_no_growth": {"left_on_each_nm2": {"Si*": 17, "Mo(cyclo[CCHCHCHCH])*": 2.5, "Mo(Cp)*": 0.75, "H*": 0.11}, "most_limiting_step": "Mo(cyclo[CCHCHCHCH])* → Mo* + cyclo[CCHCHCHCH]*, in the dose and purge of SiH4. Its barrier on the bare face is 3.10 eV. Made ten times faster both ways, it raises the growth a few cycles later from 3.6e-07 to 2.7e-06, the most of 1 tried that pile up no residue. Over the last 20 of 200 more cycles the mean growth is 2.7e-06 with that haste, and 3.6e-07 without. It makes a bare adatom, which real growth may not need."}}, "r²SCAN+rVV10": {"outcomes": {"50 to 275 °C": "no growth of MoSi2", "300 to 650 °C": "no growth of MoSi2, with solid SiC favoured"}, "°C": [100, 150, 200, 250, 300, 350, 400], "Mo in a cycle": [0, 0, 0, 0, 0, 0, 0], "Si in a cycle": [0, 0, 0, 0, 0, 0, 0], "Mo from the precursor alone, with no sink for its carbon": [0, 0, 0, 0, 0, 0, 0], "Mo from the precursor alone, if its residues can form solids, and its carbon graphite, with no barrier": [0, 0, 0, 0, 0, 0, 0], "C left in broken ligands by its first dose": [11, 4.5, 1.0, 0.14, 0.017, 0.026, 0.23], "at_400_°C_where_the_cycles_give_no_growth": {"left_on_each_nm2": {"Si*": 17, "Mo(cyclo[CCHCHCHCH])*": 1.8, "Mo(Cp)*": 1.4, "H*": 0.66}}}, "optB88-vdW": {"outcomes": {"50 to 200 °C": "no growth of MoSi2", "225 to 550 °C": "no growth of MoSi2, with solid SiC favoured", "575 to 625 °C": "self-limited growth, with solid SiC favoured", "650 °C": "self-limited growth, with solid SiC favoured; the precursor by itself deposits more if its residues can form MoC"}, "°C": [100, 150, 200, 250, 300, 350, 400], "Mo in a cycle": [0, 0, 0, 0, 0, 0, 0], "Si in a cycle": [0, 0, 0, 0, 0, 0, 0], "Mo from the precursor alone, with no sink for its carbon": [0, 0, 0, 0, 0, 0, 0], "Mo from the precursor alone, if its residues can form solids, and its carbon graphite, with no barrier": [0, 0, 0, 0, 0, 0, 0], "C left in broken ligands by its first dose": [8.4, 3.2, 0.57, 0.034, 0.0064, 0.059, 0.6], "at_400_°C_where_the_cycles_give_no_growth": {"left_on_each_nm2": {"Si*": 17, "Mo(cyclo[CCHCHCHCH])*": 2.5, "Mo(Cp)*": 0.78, "H*": 0.28}, "most_limiting_step": "Mo(cyclo[CCHCHCHCH])* → Mo* + cyclo[CCHCHCHCH]*, in the dose and purge of SiH4. Its barrier on the bare face is 2.93 eV. Made ten times faster both ways, it raises the growth a few cycles later from 5.8e-06 to 4.7e-05, the most of 13 tried that pile up no residue. Over the last 20 of 200 more cycles the mean growth is 4.7e-05 with that haste, and 5.8e-06 without. It makes a bare adatom, which real growth may not need."}}, "RPBE": {"outcomes": {"50 to 400 °C": "no growth of MoSi2", "425 to 525 °C": "no growth of MoSi2, with solid SiC favoured", "550 to 650 °C": "no growth of MoSi2"}, "°C": [100, 150, 200, 250, 300, 350, 400], "Mo in a cycle": [0, 0, 0, 0, 0, 0, 0], "Si in a cycle": [0, 0, 0, 0, 0, 0, 0], "Mo from the precursor alone, with no sink for its carbon": [0, 0, 0, 0, 0, 0, 0], "Mo from the precursor alone, if its residues can form solids, and its carbon graphite, with no barrier": [0, 0, 0, 0, 0, 0, 0], "C left in broken ligands by its first dose": [0, 0, 0, 0, 0, 0, 0.0072], "at_400_°C_where_the_cycles_give_no_growth": {"left_on_each_nm2": {"Si*": 6.4, "H*": 0.22, "Mo(cyclo[CCHCHCHCH])*": 0.11, "Mo(Cp)*": 0.059}, "most_limiting_step": "The face is still slowly filling with C, of which the doses remove less than they bring."}}, "rev-vdW-DF2, if every adsorbate crowds every other": {"50 to 200 °C": "no growth of MoSi2", "225 to 625 °C": "no growth of MoSi2, with solid SiC favoured", "650 °C": "no growth of MoSi2"}}, "one_simulated_cycle": {"about": "Cycle 7 of rev-vdW-DF2's simulation at 625 °C, on each nm². Only the largest amounts are given.", "doses": [{"dose": "MoH2Cp2", "gases_given_off_less_taken_up": {"H2(g)": 0.22, "C2H2(g)": 0.21, "MoH2Cp2(g)": -0.18, "CpH(g)": 0.12}, "left_after_its_purge": {"Si*": 17, "Mo(cyclo[CCHCHCHCH])*": 3.2}, "change_in_solids": {"MoSi2(s)": 0.036}}, {"dose": "SiH4", "gases_given_off_less_taken_up": {"H2(g)": 0.67, "SiH4(g)": -0.37, "C2H2(g)": 0.2}, "left_after_its_purge": {"Si*": 17, "Mo(cyclo[CCHCHCHCH])*": 3.1}, "change_in_solids": {"MoSi2(s)": 0.075}}, {"dose": "H2", "gases_given_off_less_taken_up": {"H2(g)": -0.065, "C2H2(g)": 0.06, "CpH(g)": 0.049}, "left_after_its_purge": {"Si*": 17, "Mo(cyclo[CCHCHCHCH])*": 3.0}, "change_in_solids": {"MoSi2(s)": 0.073}}]}, "simulated_window_up_to_400_°C": {"rev-vdW-DF2": "none", "r²SCAN+rVV10": "none", "optB88-vdW": "none", "RPBE": "none", "agreement": "No functional has one.", "rev-vdW-DF2, if every adsorbate crowds every other": "none"}}